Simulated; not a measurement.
{"formula": "Cu2P3O9", "space_group": "Cmcm", "property": "relaxed structure and formation energy", "method": {"name": "r²SCAN", "program": "dft", "known_error": "On oxides and halides in our tests, it missed measured formation enthalpies by 0.07 eV per atom and volumes by 1% on average. Its competing phases and elements may have used any of our builds. Put on one zero, their energies agreed within 0.13 meV per atom in nine of ten, but about one magnetic run in fifty ended in another state."}, "notes": ["A learned potential took the relaxation's first steps, and DFT finished it. No distortion of lower symmetry was looked for, except any that an order of spins or orbitals brings, so the crystal may be unstable against one.", "The hull is built from a list of measured and predicted phases of these elements, in the same method. Most of those were relaxed by a learned potential and then loosely by DFT, which in a few left the potential's cell as it was.", "In our tests the cohesive energies of 22 transition metals missed by 0.4 eV per atom on average, and a compound carries its elements' errors in proportion.", "The states at the Fermi level are averaged over about 0.1 eV.", "A label such as P1 counts that element's sites, in the structure's order.", "The formation energy is relative to fcc Cu, black P (measured enthalpies usually start from red P or else from white P, which lies higher) and O₂ molecules.", "Our list of phases has no other structure of this formula, so none was compared.", "r²SCAN binds monovalent Cu in oxides too weakly against divalent Cu and the metal, by about 0.1 eV for each Cu atom in our test against measurement. So it makes Cu₂O unstable against CuO and Cu, though the real one is stable.", "Without a U, r²SCAN can turn an insulating oxide or halide with moments into a metal.", "r²SCAN can give a metal moments that are too large, or that the real one lacks, and can choose the wrong order."], "caution": "Some of these results are doubtful; see the notes after them.", "values": {"formation_energy_eV_per_atom": -1.842, "energy_above_hull_meV_per_atom": 60, "cohesive_energy_eV_per_atom": 4.95, "band_gap_eV": 0.0, "states_at_fermi_level_per_eV_per_atom": 0.32, "unenhanced_sommerfeld_coefficient_mJ_per_K2_per_mol_of_atoms": 0.75, "density_g_per_cm3": 3.5, "volume_Å3_per_atom": 12.35, "magnetic_order": "ferromagnetic", "kind_of_order_is_decided_in_this_method": false, "net_moment_μB_per_formula_unit": 1.0, "dimensions_of_bonding": 3, "is_polar": false, "nearest_neighbours_Å": {"P–O": 1.49, "Cu–O": 1.99}, "neighbours": {"Cu": "6 O (2 at 1.99, 2 at 2.10 and 2 at 2.86 Å) [CuO₄ square, angles 75 to 98°]", "P1 and P2": "4 O at 1.49 to 1.60 Å", "O1 and O3": "2 P at 1.57 to 1.60 Å (135 to 138° apart)", "O2": "1 P at 1.51 Å and 2 Cu at 2.10 Å", "O4": "1 P at 1.49 Å and 2 Cu at 1.99 and 2.86 Å"}, "shortest_distances_of_other_pairs_Å": {"Cu–P": 3.18, "Cu–Cu": 3.33}, "lowest_mixture_of_other_formulas": [{"formula": "CuP2O6", "space_group": "C2/c", "share_of_atoms": 0.964, "formation_energy_eV_per_atom": -1.973, "structure_is_from": "the Materials Project"}, {"formula": "Cu", "share_of_atoms": 0.036}], "energy_above_that_mixture_meV_per_atom": 60}, "structure": {"cell": {"a": 10.405, "b": 7.04, "c": 9.443}, "sites": [["Cu", "8e", 0.16, 0, 0], ["P", "4c", 0, 0.213, 0.25], ["P", "8g", 0.1417, 0.5773, 0.25], ["O", "4c", 0, 0.6645, 0.25], ["O", "8f", 0, 0.0984, 0.1148], ["O", "8g", 0.1174, 0.3528, 0.25], ["O", "16h", 0.2043, 0.3704, 0.6138]], "relaxed_in": "r²SCAN", "before_relaxation": {"source": "a calculated one from the Alexandria database", "space_group": "P6_3/mcm", "cell": {"a": 6.394, "c": 9.543}, "sites": [["Cu", "4d", "1/3", "2/3", 0], ["P", "6g", 0.2677, 0, 0.25], ["O", "6g", 0.7737, 0, 0.25], ["O", "12k", 0.3864, 0, 0.1131]]}}, "notes_on_the_results": {"notes": ["The crystal's relaxation began in space group P6_3/mcm with 28 atoms in the primitive cell, and didn't keep that symmetry.", "Through its 6 O, Cu shares edges with 3 Cu, and corners with 6 P. Through its 4 O, each P shares corners with 4 Cu and 2 P (P–O–P 135 to 138°).", "The magnetic order is undecided, since the lowest states are too close to rank with confidence.", "Its Fermi level lies about 0.3 eV above a gap of about 0.7 eV, with 2 electrons between them for every 28 atoms, and about 0.4 eV below a gap of about 1.8 eV, with 2 holes between them for every 28 atoms."]}, "run_times": {"relaxation_and_ground_state": ["The learned potential PET-MAD, first guess at the structure, which DFT may not use (28 atoms): 14 s on 4 vCPUs (AMD EPYC).", "r²SCAN single point, 3 runs (28 atoms): from 13 s (108 k-points, light settings) to 17 s (48 k-points, spin-polarised) on 4 vCPUs (AMD EPYC), summing to 45 s.", "r²SCAN single point, 29 runs (spin-polarised): from 9 s (28 atoms, 75 k-points, light settings) to 2.2 min (56 atoms, 256 k-points) on 16 vCPUs (AMD EPYC), summing to 17 min.", "r²SCAN relaxation, 13 runs (spin-polarised): from 17 s (56 atoms, 24 k-points, 2 steps) to 1.7 min (56 atoms, 72 k-points, 10 steps) on 16 vCPUs (AMD EPYC), summing to 11 min.", "r²SCAN single point (28 atoms, 108 k-points, spin-polarised, light settings): 38 s on 16 vCPUs (AMD EPYC).", "r²SCAN single point with band energies, 2 runs (28 atoms, 288 k-points, spin-polarised): 41 s (bands at 54 k-points) and 49 s (bands at 178 k-points) on 16 vCPUs (AMD EPYC).", "Together these used 8.2 vCPU-hours."]}}